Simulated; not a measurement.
{"formula": "BaHfN2", "space_group": "P4/nmm", "property": "point defect", "of": {"defect": "interstitial Ba"}, "method": {"name": "r²SCAN supercell at one k-point, searched from several starting structures in PBEsol, relaxed in VASP, given its energies by single points in our DFT code, corrected for its size, and set against HSE06's band edges", "program": "VASP 6.6.1 for the supercells' structures, with our DFT code for their energies, our DFT code for the band edges and the permittivity, and pydefect 0.10.1 for the correction", "known_error": "This sort of defect wasn't checked systematically, but donors' levels deeper than 0.1 eV were 0.4 eV from measured ones on average, and anion vacancies' 0.6 eV; formation energies were 0.5 eV off for Schottky and Frenkel pairs, nearly all in halides, and a like calculation of neutral oxygen vacancies was 0.8 eV off. All those tests but the oxygen vacancies' had VASP's energies for the supercells, and not our DFT code's. The cells weren't relaxed again in our DFT code, which would usually change the energies only slightly."}, "notes": ["Charges from +2 to 0 were calculated, in a supercell of 64 atoms whose images lie 11.7 Å apart. There, at one mean-value k-point, away from Γ, VASP relaxed six defect structures with PBEsol, and then, with r²SCAN, the best at each charge that the defect held. A relaxation stops, often at its first step in the second functional, once it is predicted to gain under 4 meV more in the first or 8 meV in the second, and that gain is counted. One that runs out of steps may have up to 50 meV left. The size correction (after Kumagai and Oba) uses a static permittivity of 20 to 31 by axis.", "Only its likeliest places were calculated, so a lower one may have been missed. Only the nearest neighbours are listed, so longer bonds may be left out.", "The remaining notes are on the crystal's structure and ground state.", "The gap in r²SCAN is typically 20 to 30% too narrow, by our tests."], "caution": "Some of these results are doubtful; see the notes after them.", "structure": {"origin_choice": 2, "cell": {"a": 4.132, "c": 8.394}, "sites": [["Ba", "2c", 0.25, 0.25, 0.3486], ["Hf", "2c", 0.25, 0.25, 0.9145], ["N", "2a", 0.75, 0.25, 0], ["N", "2c", 0.25, 0.25, 0.679]], "relaxed_in": "r²SCAN", "starting_structure": "a calculated one from the Materials Project"}, "values": {"host_band_gap_eV": 2.29, "stable_charges": [2, 1, 0], "further_charges_may_be_stable": true, "transition_levels": [{"charges": "+2/+1", "above_valence_band_eV": 2.26, "below_conduction_band_eV": 0.02, "kind": "shallow donor"}, {"charges": "+1/0", "above_valence_band_eV": 2.28, "below_conduction_band_eV": 0.01, "kind": "shallow donor"}], "formation_energy_with_fermi_level_at_valence_band_top_eV": {"+2": -0.1, "+1": 2.17, "0": 4.45}, "formation_energy_with_fermi_level_in_mid_gap_eV": 2.19, "growth_for_these_energies": {"favours_the_defect": "most", "chemical_potentials_from_elements_at_0_K_eV": {"Ba": 0.0}, "in_equilibrium_with": ["elemental Ba"]}, "opposite_growth": {"chemical_potentials_from_elements_at_0_K_eV": {"Ba": -1.24}, "in_equilibrium_with": ["N₂ gas at 1000 K and 1 bar", "solid Hf₃N₄ from the Materials Project"], "adds_to_formation_energy_eV": 1.24}}, "ground_state": {"method": "r²SCAN", "program": "our DFT code", "energy_above_hull_meV_per_atom": 0, "magnetic_order": "none"}, "notes_on_the_results": {"notes": ["Aligned by the mean electrostatic potential, HSE06's valence-band top lies 0.46 eV below r²SCAN's, and its conduction-band bottom 0.12 eV above r²SCAN's, whose gap is 1.70 eV with the supercell's settings. These values leave out spin–orbit coupling, which narrows the ground state's gap by 0.07 eV. Unless it is said below, a deep level stays put while those edges move, so its depth changes by that edge's shift.", "The formation energies and levels are from single points in our DFT code with r²SCAN, at the same k-point, on the structures that VASP relaxed: the perfect cell's and the defect's at a charge of +2. The elements' energies are our DFT code's too, as the chemical potentials are. The structures, the spins, the orbitals that decide which states count and the band masses are VASP's. So are r²SCAN's own gap and band edges above.", "The level (+2/+1) is shallow: no deeper state of its electron was found by a search that began in PBEsol, and a hydrogen-like model with a calculated band mass of 0.33 free-electron masses binds it by roughly 0.024 eV. The level (+1/0) is shallow: no deeper state of its electron was found by a search that began in PBEsol, and a hydrogen-like model with a calculated band mass of 0.33 free-electron masses binds it by under 0.01 eV.", "At a charge of +2, it has 4 N at 2.58 Å and 4 Ba at 3.03 Å.", "No run was made at a negative charge, since the search stops where PBEsol shows no level of the defect's own for more electrons, so such a state isn't ruled out.", "N₂ is taken as no richer than at 1000 K and 1 bar, and all else is at 0 K. With the Fermi level less than 0.05 eV above the valence-band top its energy is below zero, so it would form until it had pushed the Fermi level back."]}, "run_times": {"this_property": ["Our DFT code, r²SCAN single point, 3 runs: from 10 s (8 atoms, 64 k-points) to 44 s (65 atoms, 1 k-point, charged cell) on 4 vCPUs (Intel Xeon), summing to 84 s.", "Our DFT code, HSE06 single point with band energies (8 atoms, 64 k-points, bands at 1 k-point): 25 s on 16 vCPUs (AMD EPYC).", "Our DFT code, r²SCAN single point with band energies (8 atoms, 128 k-points, bands at 4 k-points): 8 s on 4 vCPUs (AMD EPYC).", "Our DFT code, r²SCAN DFPT Γ-point phonons, permittivity and Born charges with their ground state (8 atoms, 100 k-points, further k-points of its own for the field's response): 25 s on 16 vCPUs (AMD EPYC).", "pydefect, finite-size charge corrections, 5 runs: 2 s each on 4 vCPUs (Intel Xeon), summing to 10 s.", "Its runs, timed or not, include those on the perfect crystal, and any on an element, but not those behind its hull of competing phases."]}}